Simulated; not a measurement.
{"series": "Guests making the same hops into vacancies of amorphous Ti₄₂Si₈N₅₀, in which only the guest changes", "guest": "Hf", "host": "amorphous Ti₄₂Si₈N₅₀", "what": "One Hf atom on a site of Ti, hopping into a vacancy of that site's element beside it. A real glass needn't diffuse by vacancies, which can close up, above all when it's warm.", "method": "Plane-wave PAW DFT in our DFT code, in neutral cells at the host's own lattice, with a Gaussian smearing of 0.1 eV and no vibrational terms. r²SCAN relaxed the atoms to about 0.025 eV/Å, and ran climbing-image elastic bands to 0.06, at the one k-point (¼, ¼, ¼) and without the program's default test that a top has only one unstable direction. Its energies are single points with a search for lower electronic states, on a shifted 2×2×2 mesh, with a smooth cutoff centred on 510 eV, and are extrapolated to no smearing. PBEsol and RPBE have the same structures, scaled to the host's volume in that functional, with no relaxation or search of their own, so a very low barrier can come out negative. They start from r²SCAN's state, or for a foreign guest from V to Ni afresh, with a moment on it.", "search": "The learned potential PET-MAD-S 1.6 tried 24 random vacancies, each with up to three of its nearest like atoms. 20 stayed open at both ends of a hop with a barrier, and each took its easiest such hop. r²SCAN ran 12 of them for the host's own atom, and these are among those that it confirmed. So they aren't a fair sample of all its sites, and probably favour that atom over a guest. A guest starts from that atom's band. The potential also relaxed three bowed paths for it, and r²SCAN ran the lowest that went another way, if that was about as low. Other neighbours' hops, and the vacancy's way back round the guest, weren't tried.", "definitions": "The substitution energy is that of exchanging a host atom for the guest, with both elements as reservoirs. It and the binding count from any lower state to which the host relaxed once its atom was put back (host_settled_by_eV). A vacancy's formation energy is against its own element too. The binding is positive where the guest makes the vacancy cheaper to form. The barrier is the path's top over its start. The activation over the host's own atom is the guest's barrier, less that atom's on the same hop and less the binding. An element's reference is its crystal, relaxed in each functional: hexagonal close-packed Hf; hexagonal close-packed Ti. A rate is (kT/h) exp(−barrier/kT), with that prefactor assumed, for a guest that is already at the start. It ignores the hop back, and so is no rate of diffusion. Neighbours lie within 0.45 Å of the sum of the two covalent radii. Charges and volumes are Bader's, and are null where the program warned of unstable basins at or beside the guest, and for Be, whose charges proved erratic. Moments are Hirshfeld's, and in a host that is otherwise no magnet a small one on the cell alone may be an artefact. atoms_near lists those within 3.6 Å of the guest, by their x, y and z from it in Å. band is at the one k-point, and gives each image's distance of the guest from its start in Å, and its energy in eV. Of the other bands, an unfinished one was usually stopped as too high, so its top is no saddle, and one to no well ends under 0.05 eV below its top. band's_warnings are the program's own codes. estimated_change_at_a_relaxed_volume_eV comes from the pressures and the bulk modulus, and isn't included in any value.", "lab_check": "This sort of host hasn't been checked. In metallic glasses, changes between guests in the main method's mean activation over the host's own atom missed those in measured activation energies of diffusion by 105% of their size.", "known_errors": "Sites differ, and one guest's barriers in one host scatter by a median 60% of their mean. A missed path leaves a barrier too high. Twice as many bowed paths from another seed moved 48 barriers by a mean of 0.000 eV (0.0% of their mean size). Going from the one k-point to the mesh moved 1309 barriers of voids and vacancies by a mean of 0.05 eV (5% of their mean size), and a 3×3×3 mesh then moved 16 voids' barriers by a mean of 0.02 eV (1% of their mean size). VASP's r²SCAN, on the same structures, differed from 23 barriers by a mean of 0.005 eV (0.5% of their mean size). The test of a top's order left 13 voids' barriers unchanged, 12 of them in metallic glasses. Three more, in trial cells of nitrides, gave no comparison, as the repeat found a lower start. No larger cell was tried.", "the_host": {"cells": "3 periodic cells with no surface, chosen from four or five for a low energy and no strong Bragg peak, though so small a cell can be partly ordered or demixed. Learned potentials quenched them from the melt (NEP89, under 1 GPa, at about 100 and 400 K/ps; PET-MAD-S 1.6 at about 200 K/ps), with springs to keep hot anions from pairing. The learned PET-MAD-S 1.6 annealed each briefly and kept whichever of 560 or more local disturbances, swaps of unlike atoms among them, lowered it, and r²SCAN relaxed it to about zero stress. Such a glass can still settle further, and a deposited film can be more porous, less pure or crystalline.", "atoms_in_a_cell": {"N": 60, "Si": 10, "Ti": 50}, "in_r²SCAN_without_spin": {"density_g_cm3": 4.37, "one_cell's_rough_bulk_modulus_GPa": 180, "states_at_the_Fermi_level_per_eV_and_atom": 0.34, "mean_Bader_charges_e": {"N": -1.82, "Si": 1.97, "Ti": 1.79}}}, "over_the_hops": {"on_Ti_sites": {"substitution_energy_eV": {"count": 4, "mean": {"r²SCAN": 0.11, "PBEsol": 0.09, "RPBE": 0.16}, "r²SCAN's_range": [-0.29, 0.75], "r²SCAN's_standard_error": 0.24, "methods'_agreement_beyond_0.05_eV": {"on_each_member's_sign": {"agree": 4, "disagree": 0}, "on_each_pair's_order": {"agree": 6, "disagree": 0}}}, "binding_to_the_vacancy_eV": {"count": 3, "mean": {"r²SCAN": 0.04, "PBEsol": 0.03, "RPBE": 0.07}, "r²SCAN's_range": [-0.17, 0.22], "r²SCAN's_standard_error": 0.11, "methods'_agreement_beyond_0.05_eV": {"on_each_member's_sign": {"agree": 3, "disagree": 0}, "on_each_pair's_order": {"agree": 3, "disagree": 0}}}, "barrier_eV": {"count": 4, "mean": {"r²SCAN": 0.94, "PBEsol": 0.91, "RPBE": 0.85}, "r²SCAN's_range": [0.63, 1.19], "r²SCAN's_standard_error": 0.13, "methods'_agreement_beyond_0.05_eV": {"on_each_member's_sign": {"agree": 4, "disagree": 0}, "on_each_pair's_order": {"agree": 5, "disagree": 0, "too_close_to_tell": 1}}}, "activation_over_the_host's_own_atom_eV": {"count": 3, "mean": {"r²SCAN": -0.31, "PBEsol": -0.33, "RPBE": -0.27}, "r²SCAN's_range": [-0.43, -0.07], "r²SCAN's_standard_error": 0.12, "methods'_agreement_beyond_0.05_eV": {"on_each_member's_sign": {"agree": 2, "disagree": 0, "too_close_to_tell": 1}, "on_each_pair's_order": {"agree": 2, "disagree": 1}}}}}, "hops": [{"hop": 1, "cell": 1, "between_sites_of": "Ti", "barrier_eV": {"r²SCAN": 1.19, "PBEsol": 1.1, "RPBE": 1.14}, "end_over_start_eV": {"r²SCAN": -0.89, "PBEsol": -0.79, "RPBE": -0.87}, "substitution_energy_eV": {"r²SCAN": 0.21, "PBEsol": 0.21, "RPBE": 0.2}, "binding_to_the_vacancy_eV": {"r²SCAN": 0.22, "PBEsol": 0.2, "RPBE": 0.19}, "activation_over_the_host's_own_atom_eV": {"r²SCAN": -0.42, "PBEsol": -0.52, "RPBE": -0.3}, "barrier_of_the_host's_own_atom_eV": {"r²SCAN": 1.4, "PBEsol": 1.41, "RPBE": 1.25}, "vacancy's_formation_energy_with_no_guest_eV": {"r²SCAN": 3.11, "PBEsol": 3.57, "RPBE": 2.77}, "barrier_in_VASP_on_the_same_structures_eV": {"r²SCAN": 1.21}, "log10_of_the_hop's_rate_per_s": {"100 °C": {"r²SCAN": -3.2, "PBEsol": -1.9, "RPBE": -2.5, "spread": 1.3}, "400 °C": {"r²SCAN": 4.2, "PBEsol": 4.9, "RPBE": 4.6, "spread": 0.7}}, "in_r²SCAN": {"with_no_vacancy": {"distance_from_the_site_Å": 0.1, "neighbours": {"N": {"count": 6, "shortest_Å": 2.04, "mean_Å": 2.27}, "Si": {"count": 2, "shortest_Å": 2.89, "mean_Å": 2.93}, "Ti": {"count": 9, "shortest_Å": 2.88, "mean_Å": 3.22}}, "charge_e": 2.19, "volume_Å³": 11.2, "moment_μB": 0.0, "cell's_moment_μB": 0.7}, "at_the_start": {"neighbours": {"N": {"count": 5, "shortest_Å": 2.05, "mean_Å": 2.19}, "Si": {"count": 2, "shortest_Å": 2.96, "mean_Å": 3.06}, "Ti": {"count": 8, "shortest_Å": 2.97, "mean_Å": 3.18}}, "charge_e": 2.22, "volume_Å³": 11.6, "moment_μB": 0.0, "cell's_moment_μB": 0.9, "atoms_near": "N 1.83 -0.92 0.14; N -0.95 0.21 -1.81; N -1.30 -1.25 1.00; N 0.32 1.62 1.40; N 1.50 1.79 -1.14; Si 1.49 2.51 0.45; Ti 2.60 0.18 -1.41; Ti -0.04 1.84 -2.46; Ti 1.47 -2.58 -0.91; Ti -1.20 -0.04 2.87; N -1.53 2.71 -0.18; Ti -3.04 -0.80 0.23; Si -1.21 2.51 1.48; Ti -1.17 -2.99 -0.18; N 1.63 -1.22 -2.50; Ti -0.32 -1.27 -3.02; N -2.49 1.34 1.80; Ti 3.29 -0.38 1.29"}, "at_the_top": {"neighbours": {"N": {"count": 5, "shortest_Å": 1.99, "mean_Å": 2.28}, "Si": {"count": 1, "shortest_Å": 3.3, "mean_Å": 3.3}, "Ti": {"count": 8, "shortest_Å": 2.87, "mean_Å": 3.32}}, "charge_e": 2.27, "volume_Å³": 12.6, "moment_μB": 0.0, "cell's_moment_μB": 0.1, "atoms_near": "N -1.58 -1.18 -0.23; N 1.78 -0.57 -0.74; N 0.27 2.07 0.58; N -0.44 -1.04 2.35; N -0.89 0.75 -2.39; Ti -1.37 0.78 2.40; Ti 1.27 -2.23 -1.87; N 2.33 -0.25 2.24; Ti 3.25 0.12 0.42; N -2.47 1.93 1.05; Si 1.49 2.93 -0.33; Si -1.19 3.05 0.75; Ti 2.46 0.64 -2.23; Ti -1.37 -2.92 -1.08; Ti -2.27 -1.95 1.76; Ti -3.23 -0.73 -1.04; N 1.66 2.40 -1.95; Ti 1.62 1.95 2.47"}, "moving_most_across_the_top": "the guest", "at_the_end": {"neighbours": {"N": {"count": 4, "shortest_Å": 2.07, "mean_Å": 2.12}, "Si": {"count": 1, "shortest_Å": 2.67, "mean_Å": 2.67}, "Ti": {"count": 9, "shortest_Å": 2.85, "mean_Å": 3.09}}, "charge_e": 1.9, "volume_Å³": 12.2, "moment_μB": 0.0}, "jump_Å": 2.36, "neighbours_left_behind": 9, "other_atoms_that_moved_over_1_Å": [], "band": [[0.0, 0.0], [0.1, 0.08], [1.0, 1.27], [1.6, 0.29], [2.1, -0.32], [2.3, -0.74], [2.4, -0.83]], "moved_with_spin": false, "rise_in_the_cell's_pressure_from_start_to_top_GPa": -0.12, "estimated_change_at_a_relaxed_volume_eV": {"barrier": 0.0}}}, {"hop": 2, "cell": 1, "between_sites_of": "Ti", "barrier_eV": {"r²SCAN": 0.82, "PBEsol": 0.78, "RPBE": 0.74}, "end_over_start_eV": {"r²SCAN": -1.74, "PBEsol": -1.89, "RPBE": -1.65}, "substitution_energy_eV": {"r²SCAN": 0.75, "PBEsol": 0.75, "RPBE": 0.75}, "binding_to_the_vacancy_eV": {"r²SCAN": 0.07, "PBEsol": 0.06, "RPBE": 0.11}, "activation_over_the_host's_own_atom_eV": {"r²SCAN": -0.43, "PBEsol": -0.43, "RPBE": -0.39}, "barrier_of_the_host's_own_atom_eV": {"r²SCAN": 1.17, "PBEsol": 1.16, "RPBE": 1.02}, "log10_of_the_hop's_rate_per_s": {"100 °C": {"r²SCAN": 1.9, "PBEsol": 2.3, "RPBE": 2.9, "spread": 1.0}, "400 °C": {"r²SCAN": 7.0, "PBEsol": 7.3, "RPBE": 7.6, "spread": 0.6}}, "in_r²SCAN": {"with_no_vacancy": {"distance_from_the_site_Å": 0.2, "neighbours": {"N": {"count": 6, "shortest_Å": 2.05, "mean_Å": 2.27}, "Si": {"count": 1, "shortest_Å": 2.77, "mean_Å": 2.77}, "Ti": {"count": 9, "shortest_Å": 2.57, "mean_Å": 3.12}}, "charge_e": 2.03, "volume_Å³": 11.2, "moment_μB": 0.0}, "at_the_start": {"neighbours": {"N": {"count": 4, "shortest_Å": 1.94, "mean_Å": 2.05}, "Si": {"count": 1, "shortest_Å": 2.69, "mean_Å": 2.69}, "Ti": {"count": 9, "shortest_Å": 2.66, "mean_Å": 3.24}}, "charge_e": 2.15, "volume_Å³": 11.5, "moment_μB": 0.0, "atoms_near": "N -0.45 0.90 -1.66; N -1.59 0.80 0.98; N -0.18 -2.06 -0.07; N 1.76 0.41 1.17; Ti 1.45 -1.76 1.38; Si 2.67 -0.21 -0.28; Ti -1.36 2.44 -0.70; N -0.22 -1.55 2.50; N 0.32 2.91 0.49; Ti -1.81 -2.33 -1.10; Ti -1.84 -0.49 2.55; Ti -0.82 2.32 2.12; Ti -2.03 0.22 -2.64; Ti 1.99 2.28 1.53; Ti 0.48 1.45 -3.20; N -1.17 -1.63 -2.96"}, "at_the_top": {"neighbours": {"N": {"count": 5, "shortest_Å": 2.01, "mean_Å": 2.26}, "Si": {"count": 1, "shortest_Å": 2.58, "mean_Å": 2.58}, "Ti": {"count": 9, "shortest_Å": 2.83, "mean_Å": 3.32}}, "charge_e": 2.15, "volume_Å³": 12.1, "moment_μB": 0.0, "atoms_near": "N -0.41 1.77 -0.86; N -0.54 -1.78 0.93; N 1.27 0.69 1.77; N -1.30 -0.91 -1.78; N -1.63 1.02 1.64; Si 2.51 0.10 0.58; Ti 1.08 -1.30 2.27; Ti -2.17 -2.01 -0.10; Ti -2.13 1.00 -1.96; Ti -1.60 2.64 0.36; N 1.57 0.08 -2.80; Ti 0.34 2.03 -2.59; N 1.33 -2.81 -1.27; Ti 0.31 -3.55 0.44; Ti -0.40 -2.80 -2.23"}, "moving_most_across_the_top": "the guest", "at_the_end": {"neighbours": {"N": {"count": 5, "shortest_Å": 2.1, "mean_Å": 2.19}, "Si": {"count": 1, "shortest_Å": 2.63, "mean_Å": 2.63}, "Ti": {"count": 10, "shortest_Å": 2.89, "mean_Å": 3.05}}, "charge_e": 1.91, "volume_Å³": 11.5, "moment_μB": 0.0}, "jump_Å": 2.03, "neighbours_left_behind": 7, "other_atoms_that_moved_over_1_Å": ["Si 1.0"], "band": [[0.0, 0.0], [0.2, 0.27], [0.9, 0.74], [1.6, -0.11], [2.0, -0.99], [2.1, -1.38], [2.1, -1.5], [2.1, -1.59], [2.1, -1.66], [2.0, -1.77]], "moved_with_spin": false, "rise_in_the_cell's_pressure_from_start_to_top_GPa": -0.18, "estimated_change_at_a_relaxed_volume_eV": {"barrier": 0.01}}}, {"hop": 3, "cell": 2, "between_sites_of": "Ti", "barrier_eV": {"r²SCAN": 0.63, "PBEsol": 0.68, "RPBE": 0.62}, "end_over_start_eV": {"r²SCAN": -0.95, "PBEsol": -0.89, "RPBE": -0.94}, "substitution_energy_eV": {"r²SCAN": -0.23, "PBEsol": -0.26, "RPBE": -0.08}, "binding_to_the_vacancy_eV": {"r²SCAN": -0.17, "PBEsol": -0.18, "RPBE": -0.09}, "activation_over_the_host's_own_atom_eV": {"r²SCAN": -0.07, "PBEsol": -0.03, "RPBE": -0.11}, "barrier_of_the_host's_own_atom_eV": {"r²SCAN": 0.87, "PBEsol": 0.89, "RPBE": 0.82}, "vacancy's_formation_energy_with_no_guest_eV": {"r²SCAN": 3.94, "PBEsol": 4.28, "RPBE": 3.41}, "log10_of_the_hop's_rate_per_s": {"100 °C": {"r²SCAN": 4.4, "PBEsol": 3.7, "RPBE": 4.5, "spread": 0.8}, "400 °C": {"r²SCAN": 8.4, "PBEsol": 8.0, "RPBE": 8.5, "spread": 0.5}}, "in_r²SCAN": {"with_no_vacancy": {"distance_from_the_site_Å": 0.4, "neighbours": {"N": {"count": 7, "shortest_Å": 2.13, "mean_Å": 2.29}, "Ti": {"count": 11, "shortest_Å": 2.75, "mean_Å": 3.23}}, "charge_e": 2.33, "volume_Å³": 10.6, "moment_μB": 0.0}, "at_the_start": {"neighbours": {"N": {"count": 6, "shortest_Å": 2.02, "mean_Å": 2.22}, "Ti": {"count": 8, "shortest_Å": 2.76, "mean_Å": 3.14}}, "charge_e": 2.32, "volume_Å³": 11.0, "moment_μB": 0.0, "cell's_moment_μB": 0.4, "atoms_near": "N 0.72 -0.83 1.70; N -1.85 -0.86 -0.59; N 0.86 -0.94 -1.72; N -0.87 1.28 1.54; N 1.82 1.29 0.30; N -0.06 2.29 -1.20; Ti 0.38 2.64 0.73; Ti 2.45 -0.18 1.60; Ti 2.64 0.41 -1.29; Ti -0.81 -1.34 -2.58; Ti -0.63 -0.04 3.06; Ti -2.83 0.86 1.38; N 3.20 -1.07 -0.06; N -2.94 1.82 -0.38; Ti -3.08 0.26 -1.61; Ti -2.25 -2.70 -0.39; N -1.67 0.38 -3.09"}, "at_the_top": {"neighbours": {"N": {"count": 6, "shortest_Å": 2.01, "mean_Å": 2.29}, "Ti": {"count": 10, "shortest_Å": 3.02, "mean_Å": 3.3}}, "charge_e": 2.33, "volume_Å³": 11.9, "moment_μB": 0.0, "cell's_moment_μB": 0.5, "atoms_near": "N 0.92 0.04 1.79; N -1.99 0.11 -0.61; N 0.78 -0.50 -1.87; N -0.58 -2.21 0.28; N -0.78 2.03 1.26; N 1.83 2.09 0.04; Ti 2.56 0.75 1.42; Ti -2.39 -1.77 -0.59; Ti -0.87 -0.47 -2.90; Ti -0.60 0.86 2.91; N 3.22 -0.21 -0.26; Ti 2.68 1.26 -1.47; Ti -2.71 1.66 1.03; Ti 0.15 -3.00 -1.54; Ti 0.36 3.34 0.32; Si -1.46 -2.68 1.79"}, "moving_most_across_the_top": "the guest", "at_the_end": {"neighbours": {"N": {"count": 6, "shortest_Å": 2.02, "mean_Å": 2.22}, "Ti": {"count": 9, "shortest_Å": 2.96, "mean_Å": 3.33}}, "charge_e": 2.37, "volume_Å³": 11.1, "moment_μB": 0.0, "cell's_moment_μB": 0.7}, "jump_Å": 2.65, "neighbours_left_behind": 8, "other_atoms_that_moved_over_1_Å": [], "band": [[0.0, 0.0], [0.3, 0.13], [0.9, 0.68], [1.3, 0.64], [1.5, 0.53], [1.7, 0.41], [2.1, 0.01], [2.6, -0.82], [2.6, -0.86]], "moved_with_spin": false, "rise_in_the_cell's_pressure_from_start_to_top_GPa": -0.19, "estimated_change_at_a_relaxed_volume_eV": {"barrier": 0.0}}}, {"hop": 4, "cell": 3, "between_sites_of": "Ti", "no_binding": "The guest's places with and without the vacancy are 1.0 Å apart, so the difference between two sites might count as binding.", "doubts": ["Some of these results are doubtful; see the notes after them."], "barrier_eV": {"r²SCAN": 1.13, "PBEsol": 1.08, "RPBE": 0.9}, "end_over_start_eV": {"r²SCAN": -0.74, "PBEsol": -0.87, "RPBE": -0.87}, "substitution_energy_eV": {"r²SCAN": -0.29, "PBEsol": -0.33, "RPBE": -0.23}, "barrier_of_the_host's_own_atom_eV": {"r²SCAN": 0.74, "PBEsol": 0.69, "RPBE": 0.67}, "vacancy's_formation_energy_with_no_guest_eV": {"r²SCAN": 3.92, "PBEsol": 4.15, "RPBE": 3.42}, "log10_of_the_hop's_rate_per_s": {"100 °C": {"r²SCAN": -2.4, "PBEsol": -1.7, "RPBE": 0.7, "spread": 3.1}, "400 °C": {"r²SCAN": 4.7, "PBEsol": 5.1, "RPBE": 6.4, "spread": 1.7}}, "in_r²SCAN": {"with_no_vacancy": {"distance_from_the_site_Å": 0.1, "neighbours": {"N": {"count": 4, "shortest_Å": 2.15, "mean_Å": 2.27}, "Si": {"count": 3, "shortest_Å": 2.71, "mean_Å": 2.95}, "Ti": {"count": 8, "shortest_Å": 3.09, "mean_Å": 3.21}}, "charge_e": 1.9, "volume_Å³": 13.4, "moment_μB": 0.0}, "at_the_start": {"neighbours": {"N": {"count": 4, "shortest_Å": 1.98, "mean_Å": 2.15}, "Si": {"count": 2, "shortest_Å": 2.92, "mean_Å": 3.04}, "Ti": {"count": 6, "shortest_Å": 2.96, "mean_Å": 3.37}}, "charge_e": 2.27, "volume_Å³": 13.0, "moment_μB": 0.0, "atoms_near": "N 0.52 -1.91 0.01; N -0.57 0.66 1.97; N 1.37 1.62 0.62; N -1.86 -0.60 -1.14; Si -0.62 2.14 -1.89; Ti -0.62 2.57 1.32; N 2.77 -0.45 -1.25; Si -2.77 -1.53 -0.03; Ti 2.57 -2.06 0.16; N -2.75 -1.05 1.62; Ti 3.22 0.94 0.20; Ti 1.43 3.00 -0.74; Ti -2.49 0.72 2.31; Si 0.38 -3.34 -0.91"}, "at_the_top": {"neighbours": {"N": {"count": 5, "shortest_Å": 1.96, "mean_Å": 2.28}, "Si": {"count": 1, "shortest_Å": 2.67, "mean_Å": 2.67}, "Ti": {"count": 5, "shortest_Å": 2.91, "mean_Å": 3.38}}, "charge_e": 2.34, "volume_Å³": 13.6, "moment_μB": 0.0, "atoms_near": "N 1.26 -1.24 -0.85; N 0.06 1.46 1.37; N -2.01 -0.27 0.52; N -1.24 0.08 -2.10; Si -2.29 -0.81 -1.10; N -0.29 -1.40 2.53; Ti -1.97 1.56 1.46; N 1.92 2.41 -0.30; Ti 0.03 3.23 0.44; Si 1.03 -2.62 -1.83; Ti -2.14 -1.80 1.94; N -2.10 -2.55 -1.07; Ti 3.24 -1.27 -0.73"}, "moving_most_across_the_top": "the guest", "at_the_end": {"neighbours": {"N": {"count": 4, "shortest_Å": 2.02, "mean_Å": 2.04}, "Si": {"count": 1, "shortest_Å": 3.19, "mean_Å": 3.19}, "Ti": {"count": 8, "shortest_Å": 3.03, "mean_Å": 3.43}}, "charge_e": 2.33, "volume_Å³": 13.3, "moment_μB": 0.0}, "jump_Å": 2.28, "neighbours_left_behind": 6, "other_atoms_that_moved_over_1_Å": [], "band": [[0.0, 0.0], [0.2, 0.06], [0.4, 0.08], [0.4, 0.25], [0.5, 0.18], [0.6, 0.17], [0.8, 0.61], [1.3, 1.15], [1.9, -0.11], [2.2, -0.77], [2.3, -0.81]], "moved_with_spin": false, "rise_in_the_cell's_pressure_from_start_to_top_GPa": 1.22, "estimated_change_at_a_relaxed_volume_eV": {"barrier": -0.07}}, "notes_on_the_results": {"doubts": ["For the host's own atom: The motion across the top is chiefly that of other atoms, so the barrier of the hopping atom's own step may differ."]}}], "run_times": ["r²SCAN relaxations and elastic bands in our DFT code, for a hop into a vacancy, 4 runs (119 atoms): 31 to 42 s each on one H200.", "searches for lower electronic states, and single points in r²SCAN, PBEsol and RPBE, in our DFT code, 6 runs (119 to 120 atoms): 40 to 140 s each on one H200.", "a search for paths on the learned potential PET-MAD-S 1.6, 4 runs (119 atoms): 588 to 805 s each on 4 vCPUs (AMD EPYC).", "r²SCAN relaxations and elastic bands in our DFT code, for a hop into a vacancy, 4 runs (119 atoms): 26 to 50 s each on one H100.", "searches for lower electronic states, and single points in r²SCAN, PBEsol and RPBE, in our DFT code, 9 runs (119 to 120 atoms): 37 to 173 s each on one H100.", "r²SCAN relaxations in our DFT code, of a guest on the host's site, 4 runs (120 atoms): 153 to 182 s each on 8 vCPUs (AMD EPYC).", "r²SCAN relaxation of an element's crystal in our DFT code, 2 runs (2 atoms): 12 to 15 s each on 8 vCPUs (AMD EPYC).", "PBEsol relaxation of an element's crystal in our DFT code, 2 runs (2 atoms): 8 to 10 s each on 8 vCPUs (AMD EPYC).", "RPBE relaxation of an element's crystal in our DFT code, 2 runs (2 atoms): 8 to 11 s each on 8 vCPUs (AMD EPYC)."]}